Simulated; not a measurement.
{"formula": "AuIn2", "space_group": "Fm-3m", "property": "sound speeds, the Debye temperature, and rough estimates of the thermal conductivity", "method": {"name": "Christoffel's equation for sound, starting from the crystal as relaxed in optB88-vdW", "program": "VASP 6.6.1", "run_in": "optB88-vdW", "by_quantity": ["Debye temperature, longitudinal speed of sound, transverse speed of sound: optB88-vdW, from the elastic constants"], "in_general": "The elastic constants, from strained cells in the ground state's own method, give the speeds and the Debye temperature. Cahill's model gives the conductivity of a glass, and Slack's formula a rough one for the crystal, with no scattering calculated and the anharmonicity guessed from Poisson's ratio. In our test on 51 measured crystals, with r²SCAN's elastic constants, Slack's was typically off by a factor of 2.6, either way. The ground state's own program gives the stresses. Our own scripts fit the elastic constants to them, and apply the published formulas."}, "structure": {"cell": {"a": 6.693}, "sites": [["Au", "4a", 0, 0, 0], ["In", "8c", 0.25, 0.25, 0.25]], "relaxed_in": "optB88-vdW", "starting_structure": "a measured one from the Crystallography Open Database"}, "values": {"longitudinal_sound_speed_of_a_polycrystal_in_km/s": 2.82, "shear_sound_speed_of_a_polycrystal_in_km/s": 1.32, "Debye_mean_of_the_sound_speeds_in_km/s": 1.48, "highest_sound_speed_in_any_direction_in_km/s": 2.83, "lowest_sound_speed_in_any_direction_in_km/s": 1.29, "acoustic_impedance_of_a_polycrystal_in_MRayl": 26.7, "Debye_temperature_from_the_elastic_constants_in_K": 151, "least_lattice_thermal_conductivity_at_300_K_by_Cahill's_model_in_W/(m_K)": 0.35, "lattice_thermal_conductivity_at_300_K_by_Slack's_formula_in_W/(m_K)": null}, "notes_on_the_results": {"notes": ["Sound, from the elastic constants by VASP's optB88-vdW: in a polycrystal 2.82 km/s lengthwise and 1.32 in shear, from a bulk modulus of 53.4 GPa, a shear modulus of 16.4 GPa and a density of 9.45 g/cm³. Its acoustic impedance is 26.7 MRayl.", "The three waves' speeds in km/s are 2.80, 1.34 and 1.34 along a. Over all directions they range from 1.29 to 2.83.", "Debye temperature: 151 K, from a mean speed of 1.48 km/s, which is over the single crystal's directions and weights the slowest waves most.", "Cahill's model gives 0.35 W/(m K) at 300 K for the conductivity that its lattice would have as a glass, which is roughly the least that it could have.", "In optB88-vdW it is a metal, whose electrons carry and scatter heat, so Slack's estimate is left out."]}, "run_times": {"this_calculation": ["The learned potential PET-OMat, finite-difference Hessian to precondition DFT's relaxation, 2 runs (3 atoms): 12 to 14 s each on 4 vCPUs (Intel Xeon).", "VASP, optB88-vdW relaxation in a fixed cell for the elastic constants, 2 runs (3 atoms, 16×16×16 k-mesh, 3 steps): 6.7 to 6.9 min each on 16 vCPUs.", "Together these used 3.6 vCPU-hours."]}}